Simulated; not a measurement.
{"formula": "BiB3O6", "space_group": "C2", "property": "piezoelectric response", "method": {"name": "r²SCAN, from the Berry phases and stresses of strained cells, the Born charges and the vibrations at Γ, at 0 K", "program": "dft", "known_error": "In our tests of r²SCAN on three crystals like wurtzite, d₃₃ was 2 to 20% from the measured one, and a soft crystal's coefficients, or those whose electrons' and atoms' parts largely cancel, can be much further off."}, "notes": ["The coefficients are the independent ones of one domain, in Voigt's notation, with x along a and y in the plane of a and b. e is for a held strain, and d for a free crystal. Both change sign in the inverted crystal.", "The values leave out spin–orbit coupling.", "The remaining notes are on the crystal's structure and ground state.", "A real form can lie above another if it is made at high pressure or temperature. DFT can also misrank two forms, as r²SCAN puts rutile above anatase, and hcp Co above bcc.", "With spin–orbit coupling a gap in r²SCAN is usually too narrow, so it needn't be nearer the real one than the gap without."], "values": {"largest_longitudinal_e_C_per_m2": 1.12, "largest_longitudinal_d_pC_per_N": 39.3, "largest_shear_d_pC_per_N": 48.2, "size_of_hydrostatic_d_pC_per_N": 25.8, "largest_longitudinal_g_mV_m_per_N": 560, "largest_thickness_coupling_k2_percent": 21.6, "largest_shear_thickness_coupling_k2_percent": 32.7, "largest_clamped_film_e31f_C_per_m2": 0.94, "largest_harvesting_figure_GPa": 10.9, "e_C_per_m2": {"e14": -0.13, "e16": -0.72, "e21": -0.84, "e22": -0.75, "e23": -0.51, "e25": 0.14, "e34": -0.54, "e36": -0.33}, "d_pC_per_N": {"d14": -15.6, "d16": -11.6, "d21": 13.3, "d22": -39.3, "d23": 0.2, "d25": 16.9, "d34": -44.0, "d36": -9.3}, "elastic_constants_GPa": {"C11": 214, "C12": 67.8, "C13": 66.1, "C22": 46.3, "C23": 10.4, "C33": 131, "C44": 14.0, "C55": 79.8, "C66": 72.6, "C15": -61.3, "C25": 9.7, "C35": -59.9, "C46": -7.7}}, "structure": {"cell": {"a": 7.09, "b": 5.079, "c": 6.546, "beta": 105.24}, "sites": [["Bi", "2a", 0, 0, 0], ["B", "2b", 0, 0.7148, 0.5], ["B", "4c", 0.2485, 0.5587, 0.3051], ["O", "4c", 0.0928, 0.8897, 0.6829], ["O", "4c", 0.1478, 0.5491, 0.4519], ["O", "4c", 0.2084, 0.7034, 0.1227]], "relaxed_in": "r²SCAN", "starting_structure": "a measured one from the Crystallography Open Database"}, "ground_state": {"method": "r²SCAN", "program": "dft", "energy_above_hull_meV_per_atom": 12, "magnetic_order": "none"}, "notes_on_the_results": {"notes": ["The longitudinal e is largest in size along (x, y, z) = (0.68, 0.68, 0.25), at −1.12 C/m². Of that, +0.44 comes from the electrons with the atoms held, and −1.56 from the atoms' shifts.", "A plate's most nearly longitudinal thickness vibration has a coupling k² of up to 21.6%, with the plate's normal along (x, y, z) = (0.03, 0.90, 0.43). Along it, the static permittivity with the cell held is 6.2, and the stiffness against stretching is 46 GPa. A shear thickness vibration's k² is up to 32.7%, with the normal along (x, y, z) = (0.35, 0.00, 0.94). Its motion is along (x, y, z) = (0.00, 1.00, 0.00), with an e of 0.72 C/m² in size and a stiffness at zero field of 16.2 GPa. The static permittivity along that normal is 7.4.", "In a film that its substrate holds in the plane, the transverse coefficient e₃₁,f, which is the charge on its faces for a stretch in the plane, is up to 0.94 C/m² in size, with the film's normal along (x, y, z) = (0.17, 0.50, 0.85). With that normal, e₃₁,f is +0.94 C/m² for a stretch along (x, y, z) = (0.87, −0.49, 0.11), against +0.20 for one across that. Of the +0.94, +0.06 comes from the electrons with the atoms held, and +0.88 from the atoms' shifts, to which the vibration at 169 cm⁻¹ (60% O, 30% Bi and 10% B, by kinetic energy) gives +1.71. The harvesting figure e₃₁,f²/ε is up to 10.9 GPa, with the normal along (x, y, z) = (0.62, 0.71, 0.33), where e₃₁,f is 0.92 C/m² in size and the film's relative permittivity is 8.8.", "In size, the largest longitudinal d is 39.3 pC/N, along b. The largest voltage coefficient g of a plate with electrodes on its faces, which is d over the free crystal's permittivity, both along its normal, is 560 mV m/N, along b. The largest shear coefficient of any cut is 48.2 pC/N in size, with the field along (x, y, z) = (0.32, 0.00, 0.95), and the shear in a plane that contains the field. The hydrostatic coefficient, which is the polarisation that an equal pressure on all sides gives, is 25.8 pC/N in size. For a field along the polar axis, in whichever sense gives the larger result, the least of the three principal strain coefficients is −17.4 pC/N.", "The remaining notes are on the crystal's structure and ground state.", "The crystal lies 12 meV per atom above another structure of this formula, one from the Materials Project in space group Pca2_1.", "Without spin–orbit coupling, a wide gap in r²SCAN of an oxide of Bi is typically within about 10% of the measured edge of absorption."]}, "run_times": {"this_property": ["r²SCAN DFPT Γ-point phonons, permittivity and Born charges with their ground state (10 atoms, 96 k-points, further k-points of its own for the field's response): 63 s on 4 vCPUs (Intel Xeon).", "r²SCAN single point with Berry-phase polarisation, 9 runs (10 atoms, 144 k-points): 8 to 19 s each on 4 vCPUs, summing to 1.7 min.", "Together these used 11 vCPU-minutes."]}}